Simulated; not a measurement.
{"formula": "Na3SbO3", "space_group": "I-43m", "property": "point defect", "of": {"defect": "Sn on Sb's site"}, "method": {"name": "HSE06 supercell at one k-point, with the atoms held where r²SCAN left them after a search in PBEsol, and corrected for its size", "program": "VASP 6.6.1, with our DFT code for the band gap and the permittivities, and pydefect 0.10.1 for the correction", "known_error": "Twenty donors' levels were 0.13 eV from measured ones on average, but the eight deeper than 0.1 eV were 0.3 off and the worst 1.2; it binds localised holes less deeply than our study in r²SCAN, by up to 2 eV in the widest gaps."}, "notes": ["Charges from +1 to −1 were calculated, in a supercell of 56 atoms whose images lie 9.5 Å apart. There, at one mean-value k-point, away from Γ, VASP relaxed eight defect structures with PBEsol, and then, with r²SCAN, the best at each charge that the defect held. A relaxation stops, often at its first step in the second functional, once it is predicted to gain under 4 meV more in the first or 8 meV in the second, and that gain is counted. One that runs out of steps may have up to 50 meV left. The size correction (after Kumagai and Oba) uses a static permittivity of 6.5.", "Only the nearest neighbours are listed, so longer bonds may be left out.", "The remaining notes are on the crystal's structure and ground state.", "The gap in r²SCAN is typically 20 to 30% too narrow, by our tests."], "caution": "Some of these results are doubtful; see the notes after them.", "structure": {"cell": {"a": 9.465}, "sites": [["Na", "24g", 0.1216, 0.1216, 0.3972], ["Sb", "8c", 0.3547, 0.3547, 0.3547], ["O", "24g", 0.1304, 0.1304, 0.6486]], "relaxed_in": "r²SCAN", "starting_structure": "a calculated one from the Materials Project"}, "values": {"host_band_gap_eV": 4.08, "stable_charges": [0, -1], "further_charges_may_be_stable": true, "transition_levels": [{"charges": "0/-1", "above_valence_band_eV": 1.84, "below_conduction_band_eV": 2.25}]}, "ground_state": {"method": "r²SCAN", "program": "our DFT code", "energy_above_hull_meV_per_atom": 0, "magnetic_order": "none"}, "notes_on_the_results": {"notes": ["VASP then ran HSE06 on three of the defect's structures and on the perfect cell, with the atoms held. Those are the states that were stable in r²SCAN or might become so, and the hybrid hasn't tested any other charge. The valence-band top is the perfect cell's highest level, moved by r²SCAN's step from its k-point to the true top, and the gap of 4.1 eV is HSE06's by our DFT code. These values leave out spin–orbit coupling, which narrows the ground state's gap by 0.05 eV.", "As the Fermi level rises through the gap, the defect's charge goes from 0 to −1. (0/−1) lies 1.84 eV above the valence-band top and 2.25 eV below the conduction-band bottom. No positive state was found to be stable in the gap (but no starting structure put a second hole into the first one's distortion).", "Counting from the valence-band top, the study from r²SCAN's energies, in the same gap, has (0/−1) at 2.13 eV. That study's energy at a charge of 0 isn't plain r²SCAN's, whose self-interaction tends to spread a carrier. The trapped hole's energy is taken from its orbital, as calculated in the same structure without that carrier.", "At a charge of −1, it has 3 O at 2.05 Å, where Sb had 3 O at 1.96 Å. At a charge of 0, with one unpaired electron and 85% of the atoms' spin on one Sn and three O, it has 3 O at 1.99 Å, where Sb had 3 O at 1.96 Å.", "With self-interaction taken out, the study in r²SCAN traps a hole 2.13 eV from the valence-band top, at a charge of 0. Methods can differ by half an eV or more on such a carrier, even on one structure.", "HSE06 often makes so wide a gap too narrow, by a few tenths of an eV or, in the widest, by over 2 eV, so levels may lie further from one edge or both than is given, and one just inside the true gap may be missed."]}, "run_times": {"this_property": ["Our DFT code, HSE06 single point with band energies (28 atoms, 3×3×3 k-mesh, bands at 2 k-points): 69 s on 16 vCPUs (AMD EPYC).", "Our DFT code, r²SCAN single point with band energies (28 atoms, 4×4×4 k-mesh, bands at 4 k-points): 17 s on 4 vCPUs (AMD EPYC).", "Our DFT code, r²SCAN DFPT Γ-point phonons, permittivity and Born charges with their ground state (28 atoms, 3×3×3 k-mesh, further k-points of its own for the field's response): 50 s on 16 vCPUs (AMD EPYC).", "pydefect, finite-size charge corrections, 14 runs: 2 to 4 s each on 4 vCPUs (AMD EPYC), summing to 40 s.", "Its runs, timed or not, include those on the perfect crystal, and the semilocal search for the defect's structures."]}}